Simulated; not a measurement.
{"series": "Loss of a proton from Fe(II) with 1 × oxalate, at a net charge of q", "what_changes": "the net charge q, by protons", "about": "These values are gathered from the members' own records, and the series may have further members that aren't given here. A pair of members is compared in the methods that have both. The methods disagree on it if two put it in opposite orders, each by more than any stated margin, and it's otherwise too close to tell if one is within that margin. Signs are counted likewise. A percentage is null where the mean size is within the margin. Agreement between methods doesn't show that they're right.", "quantities": [{"quantity": "pKa, with 12 outer waters", "methods_and_checks": ["Single points in def2-TZVPD and SMD water, with any CCSD(T) in a local approximation (DLPNO) and near its basis limit, on B3LYP-D4's structures and vibrations of the lowest forms that a learned potential proposed, at 25 °C. Any CCSD(T) has ωB97M-V's outer waters. All methods share their arrangements, which scatter by about 6 kJ/mol a solute, so small differences between members may be chance. Against 183 pKa values of complexes and oxoacids that were measured, or follow from measured constants, ωB97M-V's values with 12 outer waters were 1.6 powers of ten off on average (26% of their mean size), with a mean error of −0.3. The other methods' average misses were: PBE0-D3(BJ) 2.2, r²SCAN-D4 2.6, CCSD(T) 2.1 (on 81). Between like-charged cases that differ only in the ion or the ligand, the 1548 changes were off by 55% of their measured mean size, and 90% of the 1221 of a power of ten or more had the right sign. Within one oxidation state, the 563 changes were off by 80% of their measured mean size, and 85% of the 362 of a power of ten or more had the right sign. The check of ωB97M-V, whose marks were 2 powers of ten, 50% and 85%, was missed. "], "members": [{"member": "q = +1", "note": "[Fe(C₂HO₄)(H₂O)₄]⁺ ⇌ [Fe(C₂O₄)(H₂O)₄] + H⁺.", "ωB97M-V": -0.2, "PBE0-D3(BJ)": -0.5, "r²SCAN-D4": -0.5}, {"member": "q = 0", "note": "[Fe(C₂O₄)(H₂O)₄] ⇌ [Fe(C₂O₄)(OH)(H₂O)₃]⁻ + H⁺.", "ωB97M-V": 7.5, "PBE0-D3(BJ)": 6.1, "r²SCAN-D4": 4.4}], "agreement": {"margin": 0.5, "all methods": {"on_each_member's_sign": {"agree": 1, "disagree": 0, "too_close_to_tell": 1}, "on_each_pair's_order": {"agree": 1, "disagree": 0}}, "PBE0-D3(BJ) against ωB97M-V": {"on_each_member's_sign": {"agree": 1, "disagree": 0, "too_close_to_tell": 1}, "on_each_pair's_order": {"agree": 1, "disagree": 0}, "mean_difference": -0.85, "mean_absolute_difference_as_percent_of_the_mean_size": 22.1, "mean_absolute_difference_in_changes_between_members_as_percent_of_their_mean_size": 14.3}, "r²SCAN-D4 against ωB97M-V": {"on_each_member's_sign": {"agree": 1, "disagree": 0, "too_close_to_tell": 1}, "on_each_pair's_order": {"agree": 1, "disagree": 0}, "mean_difference": -1.7, "mean_absolute_difference_as_percent_of_the_mean_size": 44.2, "mean_absolute_difference_in_changes_between_members_as_percent_of_their_mean_size": 36.4}}}, {"quantity": "pKa, with no outer waters", "methods_and_checks": ["Single points in def2-TZVPD and SMD water, with any CCSD(T) in a local approximation (DLPNO) and near its basis limit, on B3LYP-D4's structures and vibrations of the lowest forms that a learned potential proposed, at 25 °C. Each species' form was chosen by ωB97M-V, allowing for outer waters, and so needn't be its lowest without them, or in another method. Against 184 pKa values of complexes and oxoacids that were measured, or follow from measured constants, ωB97M-V's values with no outer waters were 3.7 powers of ten off on average (61% of their mean size), with a mean error of −1.6. The other methods' average misses were: PBE0-D3(BJ) 3.7, r²SCAN-D4 3.6, LC-ωPBE-D3(BJ) 3.8, CCSD(T) 4.3 (on 98). Between like-charged cases that differ only in the ion or the ligand, the 1583 changes were off by 91% of their measured mean size, and 87% of the 1256 of a power of ten or more had the right sign. Within one oxidation state, the 564 changes were off by 118% of their measured mean size, and 85% of the 363 of a power of ten or more had the right sign. The check of ωB97M-V, whose marks were 2 powers of ten, 50% and 85%, was missed. "], "members": [{"member": "q = +1", "note": "[Fe(C₂HO₄)(H₂O)₄]⁺ ⇌ [Fe(C₂O₄)(H₂O)₄] + H⁺.", "ωB97M-V": -0.9, "PBE0-D3(BJ)": 1.7, "r²SCAN-D4": 0.6, "LC-ωPBE-D3(BJ)": 1.6}, {"member": "q = 0", "note": "[Fe(C₂O₄)(H₂O)₄] ⇌ [Fe(C₂O₄)(OH)(H₂O)₃]⁻ + H⁺.", "ωB97M-V": 9.2, "PBE0-D3(BJ)": 11.9, "r²SCAN-D4": 10.2, "LC-ωPBE-D3(BJ)": 11.9}], "agreement": {"margin": 0.5, "all methods": {"on_each_member's_sign": {"agree": 1, "disagree": 1}, "on_each_pair's_order": {"agree": 1, "disagree": 0}}, "PBE0-D3(BJ) against ωB97M-V": {"on_each_member's_sign": {"agree": 1, "disagree": 1}, "on_each_pair's_order": {"agree": 1, "disagree": 0}, "mean_difference": 2.65, "mean_absolute_difference_as_percent_of_the_mean_size": 52.5, "mean_absolute_difference_in_changes_between_members_as_percent_of_their_mean_size": 1.0}, "r²SCAN-D4 against ωB97M-V": {"on_each_member's_sign": {"agree": 1, "disagree": 1}, "on_each_pair's_order": {"agree": 1, "disagree": 0}, "mean_difference": 1.25, "mean_absolute_difference_as_percent_of_the_mean_size": 24.8, "mean_absolute_difference_in_changes_between_members_as_percent_of_their_mean_size": 5.0}, "LC-ωPBE-D3(BJ) against ωB97M-V": {"on_each_member's_sign": {"agree": 1, "disagree": 1}, "on_each_pair's_order": {"agree": 1, "disagree": 0}, "mean_difference": 2.6, "mean_absolute_difference_as_percent_of_the_mean_size": 51.5, "mean_absolute_difference_in_changes_between_members_as_percent_of_their_mean_size": 2.0}}}]}